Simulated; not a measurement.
{"formula": "Li4I2BrCl", "space_group": "Pmn2_1", "property": "relaxed structure and formation energy", "method": {"name": "r²SCAN+rVV10", "program": "dft"}, "notes": ["A learned potential took the relaxation's first steps, and DFT finished it. No distortion of lower symmetry was looked for, except any that an order of spins or orbitals brings, so the crystal may be unstable against one.", "The values with spin–orbit coupling rest on a further run, with no atom moved. All the others leave it out.", "The hull is built from a list of measured and predicted phases of these elements, in the same method. Most of those were relaxed by a learned potential and then loosely by DFT, which in a few left the potential's cell as it was.", "A label such as Li1 counts that element's sites, in the structure's order.", "The formation energy is relative to bcc Li, solid I₂, solid Br₂ and Cl₂ molecules.", "Our list of phases has no other structure of this formula, so none was compared.", "The gap of a halide in r²SCAN+rVV10 is typically 25 to 35% too narrow, by our tests.", "With spin–orbit coupling a gap in r²SCAN+rVV10 is usually too narrow, so it needn't be nearer the real one than the gap without."], "structure": {"cell": {"a": 8.596, "b": 7.311, "c": 6.831}, "sites": [["Li", "2a", 0, 0.1275, 0], ["Li", "2a", 0, 0.8557, 0.4792], ["Li", "4b", 0.2396, 0.6869, 0.044], ["I", "4b", 0.2498, 0.3194, 0.1379], ["Br", "2a", 0, 0.1667, 0.6344], ["Cl", "2a", 0, 0.8305, 0.1352]], "relaxed_in": "r²SCAN+rVV10", "before_relaxation": {"source": "a calculated one from the Alexandria database", "space_group": "Pmn2_1", "cell": {"a": 8.669, "b": 7.478, "c": 6.947}, "sites": [["Li", "2a", 0, 0.1304, 0], ["Li", "2a", 0, 0.8517, 0.4795], ["Li", "4b", 0.2397, 0.6879, 0.0403], ["I", "4b", 0.2496, 0.3239, 0.1361], ["Br", "2a", 0, 0.1618, 0.6333], ["Cl", "2a", 0, 0.834, 0.1343]]}}, "values": {"formation_energy_eV_per_atom": -1.629, "energy_above_hull_meV_per_atom": 19, "cohesive_energy_eV_per_atom": 3.15, "band_gap_eV": 4.93, "gap_is_direct": false, "least_direct_gap_eV": 4.97, "density_g_per_cm3": 3.07, "volume_Å3_per_atom": 26.83, "magnetic_order": "none", "formation_energy_with_spin_orbit_eV_per_atom": -1.62, "band_gap_with_spin_orbit_eV": 4.77, "least_direct_gap_with_spin_orbit_eV": 4.77, "dimensions_of_bonding": 3, "is_polar": true, "nearest_neighbours_Å": {"Li–Cl": 2.36, "Li–Br": 2.51, "Li–I": 2.73}, "neighbours": {"Li1": "1 Cl at 2.36 Å, 1 Br at 2.51 Å and 2 I at 2.73 Å [LiClBrI₂ tetrahedron, angles 104 to 120°]", "Li2": "1 Cl at 2.36 Å, 1 Br at 2.51 Å and 2 I at 2.73 Å [LiClBrI₂ tetrahedron, angles 104 to 119°]", "Li3": "1 Cl at 2.39 Å, 1 Br at 2.56 Å and 2 I at 2.76 and 2.78 Å [LiClBrI₂ tetrahedron, angles 102 to 120°]", "I": "4 Li (2 at 2.73, 1 at 2.76 and 1 at 2.78 Å)", "Br": "4 Li (2 at 2.51 and 2 at 2.56 Å)", "Cl": "4 Li (2 at 2.36 and 2 at 2.39 Å)"}, "shortest_distances_of_other_pairs_Å": {"Li–Li": 3.82}, "lowest_mixture_of_other_formulas": [{"formula": "LiI", "space_group": "Fm-3m", "share_of_atoms": 0.5, "formation_energy_eV_per_atom": -1.365, "structure_is_from": "the Materials Project"}, {"formula": "LiBr", "space_group": "Fm-3m", "share_of_atoms": 0.25, "formation_energy_eV_per_atom": -1.736, "structure_is_from": "the Materials Project"}, {"formula": "LiCl", "space_group": "Fm-3m", "share_of_atoms": 0.25, "formation_energy_eV_per_atom": -2.126, "structure_is_from": "the Materials Project"}], "energy_above_that_mixture_meV_per_atom": 19}, "notes_on_the_results": {"notes": ["Through its 2 I, 1 Br and 1 Cl, each Li shares corners with 12 Li (Li–Cl/Br/I–Li 104 to 122°).", "No moments survive from a start with parallel spins.", "The band gap is indirect, from the zone-boundary point k = (0, 0.5, 0) to Γ. The least direct gap lies at Γ. Here k is in the reciprocal axes of the conventional cell."], "on_the_method": {"known_error": "On compounds with a large volume per atom in our tests, it missed measured formation enthalpies by 0.06 eV per atom and volumes by 1.7% on average. Its competing phases and elements may have used any of our builds. Put on one zero, their energies agreed within 0.13 meV per atom in nine of ten, but about one magnetic run in fifty ended in another state."}}, "run_times": {"relaxation_and_ground_state": ["The learned potential PET-MAD, first guess at the structure, which DFT may not use (16 atoms): 10 s on 4 vCPUs (Intel Xeon).", "r²SCAN+rVV10 single point, 2 runs (16 atoms): 13 s (3×3×3 k-mesh) and 27 s (24 k-points, spin-polarised) on 4 vCPUs (Intel Xeon).", "r²SCAN+rVV10 single point (16 atoms, 96 k-points): 15 s on 16 vCPUs (Intel Xeon).", "r²SCAN+rVV10 relaxation (16 atoms, 24 k-points, 4 steps): 16 s on 16 vCPUs (Intel Xeon).", "r²SCAN+rVV10 single point with band energies (16 atoms, 24 k-points, bands at 54 k-points): 18 s on 16 vCPUs (Intel Xeon).", "r²SCAN+rVV10 single point with band energies (16 atoms, 24 k-points, bands at 15 k-points): 20 s on 4 vCPUs (Intel Xeon).", "r²SCAN+rVV10+SOC single point with band energies, 2 runs (16 atoms, 3×3×3 k-mesh): 22 s (with a search for the band edges over many further k-points) and 29 s (bands at 12 k-points) on 16 vCPUs (Intel Xeon).", "Together these used 31 vCPU-minutes."]}}